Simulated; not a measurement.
{"formula": "MnRuRh4", "space_group": "P4/mmm", "property": "electric field gradients and quadrupole couplings", "method": {"name": "r²SCAN", "program": "dft", "known_error": "In our tests on 74 crystals, none a known magnet or with a U, 83 quadrupole couplings lay typically 10% from the measured ones, but small ones can be far off, and in four salts with nearly degenerate d orbitals Fe's Mössbauer splittings were mostly 1.6 to 3 times too large."}, "notes": ["The gradients are for atoms at rest. Vzz is the tensor's principal value of largest size. A coupling is the size of eQVzz/h, for the isotope's tabulated quadrupole moment Q (Stone, IAEA, INDC(NDS)-0833, 2021). A site's number counts its element's sites in the structure's order.", "The remaining notes are on the crystal's structure and ground state.", "r²SCAN can give a metal moments that are too large, or that the real one lacks, and can choose the wrong order."], "caution": "Some of these results are doubtful; see the notes after them.", "structure": {"cell": {"a": 2.694, "c": 11.24}, "sites": [["Mn", "1a", 0, 0, 0], ["Ru", "1d", 0.5, 0.5, 0.5], ["Rh", "2g", 0, 0, 0.3346], ["Rh", "2h", 0.5, 0.5, 0.1614]], "relaxed_in": "r²SCAN", "starting_structure": "a calculated one from the Alexandria database"}, "values": {"sites": {"Mn": {"Vzz_1e21_V_per_m2": -1.35, "asymmetry": 0.0, "Vzz_axis": "along c", "isotope": "55Mn", "quadrupole_coupling_size_MHz": 10.7, "highest_NQR_line_MHz": 3.22}, "Ru": {"Vzz_1e21_V_per_m2": -1.21, "asymmetry": 0.0, "isotope": "101Ru", "quadrupole_coupling_size_MHz": 13.4, "highest_NQR_line_MHz": 4.03}, "Rh1": {"Vzz_1e21_V_per_m2": null}, "Rh2": {"Vzz_1e21_V_per_m2": 2.17, "asymmetry": 0.0}}}, "ground_state": {"method": "r²SCAN", "program": "dft", "energy_above_hull_meV_per_atom": 33, "magnetic_order": "antiferromagnetic"}, "notes_on_the_results": {"notes": ["In 10²¹ V/m², Vzz comes out as −0.15 (asymmetry 0.00) at Rh1. That isn't given as a value, since it changes much with the k-points.", "By Löwdin's projections, Mn's d orbitals hold 5.54 electrons, and dxy + dx²−y² − (dxz + dyz)/2 − dz² is −0.01, with z along the axis of Vzz. These counts move charge from anions to cations, so they compare only between sites with like neighbours, and to about 0.03 electron. A positive imbalance makes Vzz more positive, but uneven p orbitals, which aren't counted, often outweigh it.", "At Ru and Rh2, a coarser mesh of k-points may change the gradient by up to a quarter, or by 0.04 × 10²¹ V/m² where it is small.", "The gradients are those of the magnetic state, whose order, uneven filling of the orbitals or slight distortion can give a site a gradient or an asymmetry that the structure's symmetry forbids. Where it makes a site's atoms differ, the largest is given. Vzz runs from −1.21 to −1.09 at Ru and from −0.15 to +0.06 at Rh1. An NQR line leaves out the hyperfine field of that order, which would split it."]}, "run_times": {"this_property": ["r²SCAN single point with electric field gradients, 2 runs (24 atoms, spin-polarised): 50 s (324 k-points) and 57 s (576 k-points) on 16 vCPUs (AMD EPYC).", "r²SCAN single point (24 atoms, 324 k-points, spin-polarised): 57 s on 16 vCPUs (AMD EPYC).", "Together these used 44 vCPU-minutes."]}}